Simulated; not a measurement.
{"formula": "C3H4KN7O", "space_group": "P2_1", "property": "refractive index and optical absorption", "method": {"name": "r²SCAN+rVV10 by independent particles, moved to HSE06's gap, without excitons, local fields, phonons or spin–orbit coupling", "program": "dft", "known_error": "In our tests on 54 crystals with direct gaps over 1.2 eV, it missed the refractive index measured below the gap by 3% on average, while Abbe numbers were about a quarter too high, and absorption near the edge was often only half the measured."}, "notes": ["Local fields would lower the index and the absorption most for light polarised perpendicular to its layers. In our tests on four layered semiconductors, that index less the one within the layers was 0.2 to 0.6 too high, so a large birefringence may be half the real one, and a small one many times too small or of the wrong sign.", "Coordinates of k are in the reciprocal axes of the conventional cell.", "The remaining notes are on the crystal's structure and ground state.", "The gap in r²SCAN+rVV10 is typically 20 to 30% too narrow, by our tests."], "structure": {"cell": {"a": 3.61, "b": 12.369, "c": 7.589, "beta": 94.21}, "sites": [["K", "2a", 0.0134, 0, 0.165], ["C", "2a", 0.2068, 0.7942, 0.8429], ["C", "2a", 0.3597, 0.142, 0.8106], ["C", "2a", 0.3934, 0.7506, 0.0027], ["O", "2a", 0.4762, 0.5459, 0.5735], ["N", "2a", 0.038, 0.3092, 0.4167], ["N", "2a", 0.0788, 0.4017, 0.3354], ["N", "2a", 0.0725, 0.895, 0.8292], ["N", "2a", 0.1398, 0.739, 0.6923], ["N", "2a", 0.3669, 0.2399, 0.738], ["N", "2a", 0.4906, 0.6449, 0.024], ["N", "2a", 0.4778, 0.8116, 0.1445], ["H", "2a", 0.2544, 0.2661, 0.6133], ["H", "2a", 0.2491, 0.0714, 0.7418], ["H", "2a", 0.3308, 0.5062, 0.4805], ["H", "2a", 0.3495, 0.6145, 0.5917]], "relaxed_in": "r²SCAN+rVV10", "starting_structure": "a measured one from the Crystallography Open Database"}, "values": {"refractive_index_at_long_wavelengths": 1.71, "electronic_permittivity": 2.94, "refractive_index_at_589_nm": 1.74, "refractive_index_at_589_nm_by_polarisation": {"at 21° from a": 1.51, "along b": 1.78, "at 25° from c": 1.92}, "birefringence_at_long_wavelengths": 0.375, "birefringence_at_589_nm": 0.411, "abbe_number": 33, "onset_of_direct_absorption_at_1_per_μm_eV": 5.34, "onset_above_band_gap_eV": 0.08, "onset_of_direct_absorption_at_10_per_μm_eV": 5.34, "direct_absorption_at_589_nm_per_μm": 0, "efficiency_of_an_ideal_solar_cell_0.5_μm_thick_by_direct_absorption_percent": 0.0}, "ground_state": {"method": "r²SCAN+rVV10", "program": "dft", "energy_above_hull_meV_per_atom": 187, "magnetic_order": "none"}, "notes_on_the_results": {"notes": ["Every transition is moved up by 0.93 eV, which makes the least direct gap 5.34 eV, as in HSE06. The band gap in HSE06 is 5.26 eV, and without phonons nothing is absorbed between the two.", "The transition across r²SCAN+rVV10's least direct gap, at the zone-boundary point k = (0.5, 0, −0.5), is allowed: its Kane energy 2|p|²/m is 1.45 eV, as a mean over polarisations. That is summed over the 2 transitions within about 0.03 eV of the lowest. Another strong transition lies only 0.12 eV higher, and isn't counted.", "Some polarisation reaches 1 per μm at 5.34 eV, and at 5.94 eV all of them do, a spread of 0.60 eV. The first polarisation lies at 19° from c and the last along b, 90° apart.", "Up to 12 eV, the mean ε₂, smoothed, has 5 peaks, of which the lowest in energy and the most prominent are 3.2 at 5.5 eV, 3.0 at 6.8 eV, 3.1 at 7.5 eV and 2.5 at 10.6 eV.", "The onsets share the error of HSE06's gap. In our tests on crystals other than halides to which it gave 4 to 6 eV, HSE06 missed 14 measured band gaps by 0.4 eV on average, nearly always too narrow, and 28 edges of absorption by as much, either way."]}, "run_times": {"this_property": ["HSE06 single point with band energies (32 atoms, 20 k-points, bands at 6 k-points): 32 s on 16 vCPUs (AMD EPYC).", "r²SCAN+rVV10 single point with independent-particle optics, 2 runs (32 atoms, 56 k-points): 22 s (1 k-point for the optics, 50 empty bands) and 3.7 min (81 empty bands) on 16 vCPUs (AMD EPYC).", "Together these used 74 vCPU-minutes."]}}